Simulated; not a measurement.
{"material": "amorphous La₆₃Zr₁₆Hf₁₂Ti₉ oxide", "nominal_atomic_percent": {"Hf": 4.47, "La": 23.46, "O": 62.76, "Ti": 3.35, "Zr": 5.96}, "how_its_cells_were_made": "The learned potential PET-MAD-S 1.6 cooled 6 melts of about 102 atoms (starting temperature 3600 to 4100 K) at 80 to 90 K/ps, with its pressure corrected to DFT's, to 45% of their starting temperature, and then to 300 K in a few ps. VASP, in r²SCAN+rVV10 without spin, then relaxed each glass's atoms and volume at 0 K. Springs kept the hot anions from pairing. So fast a quench leaves more disorder than a real glass has, and the composition may really crystallise or unmix.", "cell": "Number 2 of 6. One cell's values scatter about the glass's.", "atoms_in_the_cell": {"Hf": 4, "La": 24, "O": 64, "Ti": 4, "Zr": 6}, "structure": {"method": "A learned potential's quench, last relaxed in r²SCAN+rVV10 by our DFT code.", "cubic_cell_side_angstrom": 11.46, "positions_angstrom": {"Hf": [[4.93, 7.8, 9.13], [9.34, 5.64, 5.99], [7.82, 2.66, 11.39], [5.56, 9.48, 4.22]], "La": [[11.34, 9.61, 1.74], [2.57, 5.86, 7.63], [2.03, 10.91, 10.53], [5.14, 3.54, 8.92], [7.97, 5.76, 9.15], [11.31, 7.73, 9.58], [8.19, 9.05, 7.04], [2.16, 6.39, 0.42], [0.78, 9.87, 7.03], [10.05, 0.09, 4.82], [5.9, 1.06, 5.52], [10.07, 0.29, 9.74], [5.76, 5.29, 1.08], [8.52, 7.66, 3.15], [3.27, 3.65, 4.15], [0.62, 7.31, 4.85], [4.61, 9.04, 0.85], [2.52, 1.99, 7.2], [6.2, 0.1, 9.72], [2.47, 11.17, 3.8], [11.29, 4.02, 9.49], [5.97, 5.3, 5.83], [11.06, 1.87, 1.44], [7.77, 11.08, 1.97]], "O": [[4.89, 5.2, 3.51], [3.85, 1.46, 10.88], [10.19, 6.04, 10.8], [4.29, 10.45, 5.61], [1.81, 6.02, 2.98], [1.21, 8.54, 0.1], [9.02, 1.04, 0.4], [2.39, 11.25, 8.03], [9.51, 3.34, 5.74], [3.7, 8.99, 3.3], [9.88, 5.15, 7.91], [8.07, 5.35, 4.41], [0.43, 1.5, 5.8], [11.07, 5.2, 4.8], [7.19, 3.89, 7.53], [0.86, 2.07, 10.74], [5.07, 5.95, 8.33], [7.72, 2.0, 9.4], [3.18, 11.0, 1.31], [6.58, 10.08, 0.08], [0.97, 4.18, 1.11], [10.2, 2.23, 8.35], [11.44, 11.25, 0.26], [6.44, 3.08, 4.59], [6.67, 4.23, 10.6], [6.59, 8.9, 2.56], [2.75, 3.4, 9.16], [3.74, 7.55, 10.62], [3.43, 8.36, 7.79], [9.56, 3.68, 11.31], [4.16, 6.91, 1.66], [8.75, 1.45, 3.39], [0.93, 9.63, 4.64], [6.52, 7.42, 10.46], [9.71, 7.51, 5.31], [0.72, 7.52, 7.21], [8.02, 1.13, 6.69], [3.84, 4.6, 11.35], [5.99, 9.34, 8.1], [2.86, 6.24, 5.33], [9.44, 9.86, 3.25], [3.42, 1.54, 4.98], [10.01, 4.02, 2.45], [1.06, 3.93, 6.82], [5.5, 7.57, 4.81], [8.23, 10.42, 9.41], [0.88, 3.3, 3.8], [7.73, 6.58, 6.91], [4.94, 0.87, 7.75], [8.97, 7.92, 9.12], [4.25, 10.09, 9.86], [8.09, 6.2, 1.24], [1.3, 5.87, 9.65], [7.29, 3.51, 1.78], [7.13, 10.27, 5.16], [5.41, 0.01, 3.02], [9.26, 9.05, 0.68], [6.32, 1.31, 0.46], [0.3, 0.29, 2.97], [4.14, 3.82, 6.62], [10.71, 6.47, 2.17], [3.41, 2.55, 1.91], [10.05, 10.36, 6.81], [0.19, 10.05, 9.25]], "Ti": [[8.53, 2.54, 7.56], [0.31, 4.82, 2.8], [9.65, 5.39, 0.94], [11.43, 3.27, 5.54]], "Zr": [[4.55, 1.04, 1.4], [8.15, 3.38, 3.59], [4.15, 10.25, 7.62], [3.83, 6.94, 3.68], [2.62, 3.02, 11.24], [7.99, 8.84, 10.68]]}}, "density": {"method": "The volume that VASP's r²SCAN+rVV10 gave after the learned potential's quench.", "known_error": "It was 4% from the measured density (root mean square) in 45 oxide glasses and dense films.", "g_per_cm3": 6.41}, "thermal_conductivity": {"method": "Calculated by the harmonic theory of Allen and Feldman, in r²SCAN+rVV10 without spin, by our plane-wave PAW DFT code. That relaxed the cell's atoms again at its volume, to 0.003 eV/Å, and found its force constants by perturbation theory, at 500 eV and Γ. They were interpolated to 4×4×4 wavevectors, with the long-ranged forces of the Born charges. A mode's diffusivity sums its couplings to the others by the heat flux, and we gave that sum's delta function a Gaussian's standard deviation of 0.9 meV, which is four spacings of the lower half of the modes. The modes have Bose–Einstein statistics, and the structure is frozen at every temperature. Anharmonicity, the long free paths of sound waves, any electrons' heat and a film's interfaces are left out.", "known_error": "It usually reads low, and it failed its check on films. For about 55 bulk oxide glasses at room temperature, it gave a median 0.8 of the measured value, and 0.65 to 1.1 for eight in ten. About a quarter of those were measured as diffusivities, which we multiplied by our own heat capacities. For 19 oxide and nitride films the median was 0.8 too, but that range was 0.5 to 1.6, and it predicted the changes between one laboratory's films no better than assuming none. In–Zn and In–Ga–Zn oxides read 0.45 to 0.75, and no oxide of Hf or Zr could be checked. Other temperatures are nearly unchecked, and the cold values can be much lower still, as Si₃N₄'s was at 100 K.", "at_300_k_w_per_m_k": 0.804, "along_x_y_and_z_at_300_k_w_per_m_k": [0.805, 0.815, 0.793], "by_temperature_w_per_m_k": {"100 K": 0.441, "150 K": 0.588, "200 K": 0.69, "250 K": 0.758, "300 K": 0.804, "400 K": 0.859, "500 K": 0.889, "600 K": 0.906}}, "dielectric_response": {"method": "Perturbation theory in r²SCAN+rVV10 by our DFT code, on a shifted 2×2×2 mesh, with the ions' part from the harmonic modes at Γ. One soft mode can dominate that part in a cell.", "known_error": "These weren't themselves checked against measurements. In 356 oxide cells both constants were a median 2% above those of a method in VASP, whose static constant erred by about 25% against measured oxides. That one was 1.6 to 1.8 times too high for five of nine films with much La or Zr, and only 0.4 to 0.6 of the four highest measured constants, those of Nb₂O₅, SrTa₂O₆, LaLuO₃ and a bismuth borate.", "electronic_dielectric_constant": 4.48, "static_dielectric_constant": 30.2, "mean_born_charges_e": {"Hf": 4.85, "La": 4.22, "O": -2.62, "Ti": 4.46, "Zr": 4.87}}, "run_times": ["r²SCAN+rVV10 relaxation, perturbation theory with a field and Allen–Feldman sums in our DFT code (102 atoms): 836 s on 16 vCPUs (AMD EPYC)."]}